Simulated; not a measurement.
{"formula": "SrCa3Al8", "space_group": "R3m", "property": "surface energy and work function", "of": {"face": "(0 1 -1 2)", "terminations": ["half a plane of Al, with 2 Ca at 0.59 Å beneath it as cut", "half a plane of Al, with SrCa at 0.59 Å beneath it as cut"]}, "method": {"name": "r²SCAN on a slab", "program": "dft", "known_error": "In our r²SCAN tests, work functions were 0.2 eV too low on average and up to 0.7 (37 faces of 16 crystals), and five elements' mean surface energies within 21% of measurement; compounds' are untested."}, "notes": ["The surface stress is rough: in our test on one face of a metal, it went from 0.8 to 1.9 N/m with the mesh and the thickness.", "The cut leaves half of one plane on each side, and a face that ends in a whole plane can have very different values.", "The slab's two sides differ, so its energy and stress are their means, and any pair of numbers is in the order of the terminations.", "The slab is bare and stoichiometric. A learned potential (PET-OMat) chose its cut and starting positions, from which r²SCAN relaxed it, with its middle held. A reconstruction may have been missed, and no other thickness was tried."], "structure": {"cell": {"a": 5.697, "c": 27.899}, "sites": [["Sr", "3a", 0, 0, 0], ["Ca", "3a", 0, 0, 0.1255], ["Ca", "3a", 0, 0, 0.5001], ["Ca", "3a", 0, 0, 0.6243], ["Al", "3a", 0, 0, 0.3124], ["Al", "3a", 0, 0, 0.8125], ["Al", "9b", 0.1663, 0.8337, 0.3971], ["Al", "9b", 0.1672, 0.8328, 0.8946]], "relaxed_in": "r²SCAN", "starting_structure": "a calculated one from the Alexandria database", "slab": {"atoms": 36, "thickness_A": 14.0, "surface_cell": {"a": 5.7, "b": 9.86, "gamma": 90.0}}}, "values": {"mean_surface_energy_J_per_m2": 0.94, "work_function_eV": [2.75, 2.59], "mean_tensile_surface_stress_averaged_over_directions_N_per_m": 1.2, "outer_atoms_move_out_from_slab_middle_A": [{"Al": -0.25}, {"Al": -0.24}]}, "ground_state": {"method": "r²SCAN", "program": "dft", "energy_above_hull_meV_per_atom": 11, "magnetic_order": "none"}, "notes_on_the_results": {"notes": ["The cut breaks 24.9 Ca–Al (3.32 to 3.39 Å), 10.7 Al–Al (2.82 to 2.86 Å), 7.1 Sr–Al (3.34 to 3.37 Å), 5.3 Ca–Ca (3.47 to 3.48 Å) and 5.3 Sr–Ca (3.50 Å) bonds per nm², for the two new faces together.", "Another cut of this face gives 0.99 J/m², as the mean of its two sides."]}, "run_times": {"this_property": ["The learned potential PET-OMat, first guess at the structure, which DFT may not use (12 atoms): 10 s on 4 vCPUs (AMD EPYC).", "The learned potential PET-OMat, screening and relaxations of candidate slabs, 3 runs (at most 112 atoms): from 88 s (1 face) to 4.8 min (12 faces) on 16 vCPUs (AMD EPYC), summing to 8.1 min.", "r²SCAN relaxation in a fixed cell, 6 runs (cell with vacuum): from 21 s (24 atoms, 49 k-points, 4 steps) to 1.7 min (36 atoms, 28 k-points, 4 steps) on 16 vCPUs (Intel Xeon), summing to 6.7 min.", "r²SCAN single point, 10 runs: from 18 s (24 atoms, 100 k-points, cell with vacuum) to 2.5 min (48 atoms, 60 k-points, cell with vacuum) on 16 vCPUs (Intel Xeon), summing to 14 min.", "Together these used 7.6 vCPU-hours.", "These runs were for 6 cuts of its faces together."]}}